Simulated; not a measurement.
{"formula": "CaAu11Ga", "space_group": "C2/m", "property": "optical response and colour of a metal", "method": {"name": "r²SCAN", "program": "dft", "known_error": "In our tests on 21 metals, its reflectance near 633 nm missed the measured one by 4 percentage points in the median, but by 19 to 28 in copper, TiN and AuAl₂, and in an earlier test by 38 in VN."}, "notes": ["The spectrum is that of independent particles, without local fields or spin–orbit coupling. The free electrons' damping isn't calculated, but taken as 0.1 eV. The transitions between bands are smeared by 0.1 eV, and their lifetimes, which would smooth peaks and dips, are left out.", "A reflectance is a flat surface's at normal incidence, and the colour is that of its mirror reflection in daylight. They and ε are means over polarisations. The film is free-standing and has that mean ε, and the sunlight is AM1.5G. The sphere is far smaller than the wavelength, and a value for a range is a mean over photon energy.", "r²SCAN puts the filled d bands of Au too high, so any transitions from them begin too low, in a true metal by some tenths of an eV.", "The lowest plasmon is taken as the first energy at which ε₁ rises through zero with an ε₂ under 2, or under 5 if that zero is sharp."], "structure": {"cell": {"a": 5.471, "b": 13.44, "c": 6.996, "beta": 107.62}, "sites": [["Ca", "2a", 0, 0, 0], ["Au", "2c", 0, 0, 0.5], ["Au", "4e", 0.25, 0.25, 0], ["Au", "8j", 0.0739, 0.3953, 0.2187], ["Au", "8j", 0.1404, 0.1758, 0.3496], ["Ga", "2d", 0, 0.5, 0.5]], "relaxed_in": "r²SCAN", "starting_structure": "a calculated one from the Alexandria database"}, "values": {"unscreened_plasma_energy_of_free_electrons_eV": 5.29, "least_unscreened_plasma_energy_over_polarisations_eV": 4.65, "polarisation_of_plasmon_and_onset": "in the direction in which the crystal conducts best", "lowest_plasmon_eV": null, "interband_onset_eV": null, "reflectance_percent": {"450 nm": 49, "550 nm": 65, "633 nm": 72, "650 nm": 72}, "permittivity_at_633_nm": {"ε1": -13, "ε2": 12}, "interband_ε2": {"0.5 eV": 116, "0.75 eV": 60, "1 eV": 40, "1.25 eV": 29, "1.5 eV": 18, "2 eV": 11, "3 eV": 8.7, "5 eV": 5.1}, "plasmonic_quality_−ε1/ε2_at_633_nm": 1.1, "colour_CIELAB": {"L*": 84, "a*": 1, "b*": 14, "C*": 14}, "sunlight_absorbed_by_an_opaque_piece_percent": 29, "daylight_through_a_10_nm_film_percent": 37, "width_of_hyperbolic_range_eV": 0.0, "absorption_of_a_small_sphere_in_water_um2_per_um3": {"400 to 700 nm": 26, "700 to 1350 nm": 3.3}, "mean_interband_ε2_from_800_to_2500_nm": 46}, "ground_state": {"method": "r²SCAN", "program": "dft", "energy_above_hull_meV_per_atom": 19, "magnetic_order": "none"}, "notes_on_the_results": {"notes": ["The free electrons' plasma energy is 5.29 eV (5.8 at 34° from c, 5.3 along b and 4.6 at 52° from a). The plasmon is given for light polarised in the direction in which the crystal conducts best. That polarisation's ε₁ first rises through zero at 6.14 eV, but with an ε₂ of 3.5 that is too damped to count as a plasmon. With such a loss a zero counts only if its width is under a fifth of its energy, and this one's width is 4.12 eV. That polarisation has no plasmon up to 22 eV.", "For light polarised in the direction in which the crystal conducts best, the ε₂ of the transitions between bands is already over 1 at 0.3 eV, the lowest energy that is looked at, so no onset is given.", "At 633 nm, depending on the polarisation, the reflectance runs from 69 to 75%, a contrast of 6 points.", "The absorption of a small sphere of it in water has no strong, clear peak between 0.5 and 5 eV, but rises to 88 μm² per μm³ by 5 eV. The sphere's plasmon needs ε₁ near −3.5 and a small ε₂.", "From 6.03 eV to 6.30 eV, ε₁ is negative for one polarisation and positive for another. But to count as hyperbolic it has to be larger in size than ε₂ in both, and no such range is 0.05 eV wide. Within that stretch it comes nearest at 6.17 eV, where ε is −0.17 + 3.2i nearly perpendicular to the bc plane and 0.18 + 3.5i at 3° from c."]}, "run_times": {"this_property": ["r²SCAN single point with independent-particle optics (13 atoms, 240 k-points, 194 bands, k·p interpolation between the k-points): 73 s on 16 vCPUs (AMD EPYC)."]}}